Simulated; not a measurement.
{"series": "Interstitial Li at the perfect 60° dislocation (glide set) in diamond-cubic elements", "what_changes": "the host", "about": "These values are gathered from the members' own records, and the series may have further members that aren't given here. A pair of members is compared in the methods that have both. The methods disagree on it if two put it in opposite orders, each by more than any stated margin, and it's otherwise too close to tell if one is within that margin. Signs are counted likewise. A percentage is null where the mean size is within the margin. Agreement between methods doesn't show that they're right.", "quantities": [{"quantity": "the binding energy at the best place found, with the Fermi level at mid-gap unless a note says otherwise, in eV (positive for attraction)", "methods_and_checks": ["Plane-wave PAW DFT, on periodic arrays of dislocations 1 to 4 nm apart. r²SCAN relaxed the structures, and the other methods are single points. This kind of calculation missed its small check against measurements. In Si, r²SCAN binds neutral O 44% and neutral B 90% more strongly than measured, and neutral Au 53% more weakly, though measurements average over sites. A weaker check of sites, mostly against images of nitride alloys, passed with 9 of 10: in eight cases in GaN, AlN and diamond (four from one experiment) r²SCAN puts the solute on the observed side of the core, as its size alone would, and in GaN it picks the dislocation that gathers more Al, but not the one that gathers more Mg. Binding energies in other hosts, and the charge levels, are unchecked."], "members": [{"member": "diamond", "note": "Its charge is 0 at the core and +1 in the perfect crystal.", "r²SCAN": 3.82, "HSE06": 3.6, "dielectric-dependent r²SCAN hybrid": 3.81}, {"member": "Si", "note": "Its charge is +1 at the core and +1 in the perfect crystal. In r²SCAN the clean cell would itself take up charge at that Fermi level, so the neutral line isn't the true reference there.", "r²SCAN": 0.53, "HSE06": 0.47, "dielectric-dependent r²SCAN hybrid": 0.52}], "agreement": {"margin": 0.03, "all methods": {"on_each_member's_sign": {"agree": 2, "disagree": 0}, "on_each_pair's_order": {"agree": 1, "disagree": 0}}, "HSE06 against r²SCAN": {"on_each_member's_sign": {"agree": 2, "disagree": 0}, "on_each_pair's_order": {"agree": 1, "disagree": 0}, "mean_difference": -0.14, "mean_absolute_difference_as_percent_of_the_mean_size": 6.4, "mean_absolute_difference_in_changes_between_members_as_percent_of_their_mean_size": 4.9}, "dielectric-dependent r²SCAN hybrid against r²SCAN": {"on_each_member's_sign": {"agree": 2, "disagree": 0}, "on_each_pair's_order": {"agree": 1, "disagree": 0}, "mean_difference": -0.01, "mean_absolute_difference_as_percent_of_the_mean_size": 0.5, "mean_absolute_difference_in_changes_between_members_as_percent_of_their_mean_size": 0.0}}}]}